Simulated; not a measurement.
{"material": "amorphous SiO₂/largely crystalline HfO₂ with an oxide layer of Hg, at 10.9×10¹⁴ cations/cm²", "family": "thinner and thicker dipole layers between amorphous silica and largely crystalline hafnia", "design": {"dopant": "Hg", "codopant": null, "share": 50, "cations": 12}, "added_cations_1e14_per_cm2": {"Hg": 10.88}, "method": "Learned potentials made this structure. NEP89 quenched the two films, and PET-MAD relaxed them, and then, with every mass set to 25 u, melted the middle of the stack at 5000 K, held it at 3200 K for 4.5 ps, cooled it to 1400 K in 9 ps and then to 100 K, and relaxed it. r²SCAN at 500 eV (PAW, Γ point, dipole correction) then relaxed it for up to 12 steps, towards 0.12 eV/Å. Atoms tagged 0 stayed where the potentials put them, and those tagged 2 moved as one body. The undoped stacks' and crystalline oxides' values were calculated beforehand in the DFT code, with the same PAW files. A threshold shift is the vacuum step of a blank, which is the same stack with a layer of HfO₂, less this stack's. The blank's layer has as many cations as this one. What HSE06 adds to the blank is taken from a blank with eight. No cell was tested for whether bonds still join the silica to the hafnia.", "check_against_measurements": "At this dose the method failed its check. With La, Al and Y, mean shifts from the blank were 0.37 V off, where predicting no shift gives 0.29, though the three came out in the measured order. From the stack with no layer, which wasn't the check's zero, they were 0.20 V off. The measured values were interpolated or scaled from other doses, and the other elements and quantities are unchecked at this one. No measured shift was compared for Hg.", "limits": "There is no silicon channel, gate metal or fixed charge, and the layer was put at the interface by hand. The potentials have no explicit long-range electrostatics. PET-MAD's energies favour large dipoles more than r²SCAN's do, so it probably exaggerates differences between layers. The slab's free faces can set its gap. The melt's height is fixed by an assumed volume for each oxide, which the added thickness mostly repeats.", "note": "This is one small glass. Its step scatters from glass to glass by 0.6 to 1.2 V, depending on the layer, so only the mean of many is a prediction. A state's shares are as the DFT code divides it among the atoms, and another division would give other shares.", "zero_of_the_shifts": "The blank only adds HfO₂ to HfO₂, which should shift nothing, yet its vacuum step lies 0.41 ± 0.05 V from that of the stack with no layer, for an unknown cause. So the zero of these shifts is unsure by about that much, and those from the blank were mostly more negative than the measured ones.", "r2SCAN": {"vacuum_step_hafnia_less_silica_eV": -1.485, "slab_gap_eV": 1.323, "highest_filled_state_shares": {"O": 0.85, "Si": 0.02, "Hf": 0.0, "Hg": 0.13}, "lowest_empty_state_shares": {"O": 0.45, "Si": 0.02, "Hf": 0.01, "Hg": 0.51}, "threshold_shift_V": -0.446, "largest_force_left_eV_per_angstrom": 1.852, "dopants": {"Hg": {"effective_coordination_number": 2.42, "oxygen_bond_angstrom": 2.063, "share_of_its_oxygens_on_Si": 0.44, "share_of_its_oxygens_on_Hf": 0.48}}, "Si_O_Si_bridges": 42, "oxygens_on_one_Si": 12, "O_O_bonds": 0}, "structure_from_the_learned_potentials": {"cell_angstrom": [10.5, 10.5, 30.0], "elements": "O O O Si O Si O Si O O O Si Si O Si O Si O O Si O O O Si Si O O O Si Si O Si O Si O Si O Si O Si O O Si O Si O O O O Si O O O O O O O O O O Si O Si O Si O O O O O Si O O O O O Hf O Hf Hf Hf Hf O O O O Hf O O Hf O O Hf O O Hf O O Hf O O O Hf O O O O Hf O Hf Hf O O O Hf O Hf O Hf O Hf O O Hf O O O O O O O O O O Hf Hf O Hf O Hf O O Hf O O Hg O O Hg Hg O Hg O Hg O Hg Hg O Hg O O Hg Hg O Hg O Hg O", "tags": "000101100101110000010110110111000110101010011011010010101100001101010001111121112211212122222212221121112121221222111212111222212112112122122112111111111111111111111111", "positions_angstrom": [[5.747, 2.725, 7.432], [1.735, 3.892, 5.463], [0.318, 4.396, 7.61], [6.271, 3.001, 8.925], [6.294, 5.914, 7.292], [3.763, 3.614, 13.307], [10.103, 4.974, 10.002], [0.259, 4.372, 5.982], [9.318, 0.576, 5.202], [4.599, 9.94, 14.205], [5.131, 6.697, 5.196], [9.928, 8.595, 11.197], [0.913, 4.897, 9.045], [10.457, 9.875, 12.056], [8.843, 1.992, 5.862], [10.344, 5.91, 5.579], [7.461, 5.685, 8.394], [9.013, 8.357, 5.842], [1.593, 8.544, 7.566], [6.854, 8.004, 10.404], [6.5, 4.325, 5.241], [5.831, 8.91, 9.443], [8.36, 8.632, 10.648], [5.953, 2.95, 5.843], [1.656, 7.96, 9.068], [6.019, 7.741, 11.748], [3.918, 0.04, 8.428], [0.289, 4.309, 12.34], [9.46, 4.445, 11.401], [4.342, 8.969, 8.788], [9.634, 3.344, 5.372], [9.035, 6.769, 6.044], [1.346, 0.962, 8.234], [0.694, 3.385, 13.613], [3.542, 3.991, 11.755], [6.416, 5.857, 5.663], [0.409, 8.529, 9.89], [2.049, 9.017, 6.083], [7.03, 1.768, 9.634], [10.226, 0.905, 8.265], [7.088, 6.557, 9.677], [4.352, 7.884, 7.535], [3.193, 3.701, 6.191], [1.567, 6.362, 8.932], [4.815, 1.028, 14.584], [0.735, 9.336, 5.226], [3.09, 8.431, 9.713], [4.277, 2.061, 13.459], [9.304, 1.963, 7.431], [3.369, 3.211, 10.344], [8.743, 6.346, 7.616], [9.842, 10.011, 7.538], [4.848, 4.652, 13.925], [4.4, 3.028, 5.278], [10.123, 7.267, 12.099], [3.531, 5.275, 6.672], [4.889, 3.411, 9.69], [2.281, 3.738, 13.994], [7.236, 1.981, 5.527], [2.794, 10.474, 6.19], [9.833, 9.723, 5.938], [7.792, 6.409, 5.088], [8.318, 1.554, 10.624], [8.844, 2.972, 11.184], [3.943, 6.858, 6.299], [9.625, 0.971, 9.767], [7.516, 4.09, 8.711], [2.131, 3.953, 9.555], [2.828, 7.73, 5.485], [3.059, 2.506, 7.314], [2.815, 0.906, 7.543], [3.009, 1.664, 10.56], [2.539, 3.462, 17.586], [0.59, 2.918, 19.336], [0.717, 8.231, 19.227], [8.976, 0.242, 15.697], [0.554, 5.639, 24.481], [4.148, 2.633, 19.205], [5.753, 4.069, 19.49], [0.45, 1.544, 20.787], [2.305, 8.303, 23.377], [7.553, 5.64, 24.481], [6.06, 5.575, 20.765], [2.412, 2.879, 21.236], [7.555, 6.892, 22.898], [9.68, 7.911, 16.919], [9.303, 8.303, 23.38], [5.702, 2.806, 21.253], [7.552, 4.168, 23.094], [5.8, 3.052, 23.384], [0.553, 9.418, 23.094], [9.302, 4.492, 24.909], [7.555, 0.387, 24.487], [7.551, 1.641, 22.906], [9.346, 8.034, 21.349], [0.554, 0.386, 24.488], [5.808, 9.74, 24.909], [2.303, 4.489, 24.911], [3.216, 1.552, 17.715], [7.149, 0.254, 18.777], [7.556, 9.42, 23.09], [4.083, 8.048, 19.357], [7.677, 6.926, 20.802], [4.014, 5.215, 19.327], [5.798, 1.684, 24.86], [5.851, 0.229, 20.903], [2.302, 6.932, 24.849], [0.496, 6.872, 20.698], [5.803, 6.934, 24.851], [4.052, 5.639, 24.48], [2.252, 4.184, 19.601], [4.05, 4.166, 23.091], [9.301, 9.738, 24.912], [9.305, 1.682, 24.86], [2.432, 9.27, 19.428], [9.286, 5.751, 20.369], [4.093, 6.669, 20.8], [2.301, 1.679, 24.862], [0.885, 7.178, 17.335], [5.801, 4.494, 24.906], [4.152, 1.363, 20.842], [7.363, 7.95, 19.196], [5.784, 8.07, 21.264], [2.301, 3.049, 23.386], [0.553, 6.891, 22.896], [4.054, 6.892, 22.896], [2.306, 9.737, 24.907], [4.096, 0.11, 18.92], [9.306, 6.932, 24.853], [9.427, 0.416, 20.324], [2.17, 5.647, 21.01], [0.553, 1.639, 22.904], [5.696, 8.747, 17.201], [0.505, 1.819, 13.419], [9.301, 3.051, 23.385], [5.862, 9.246, 19.35], [4.05, 1.64, 22.904], [5.806, 8.303, 23.377], [9.256, 2.712, 21.348], [4.056, 0.386, 24.487], [4.058, 9.419, 23.093], [7.402, 2.796, 19.228], [7.675, 1.356, 20.624], [0.553, 4.166, 23.094], [6.359, 1.359, 14.972], [1.053, 3.88, 16.345], [6.582, 4.886, 17.865], [7.828, 0.673, 11.86], [8.922, 0.719, 13.622], [6.891, 0.829, 16.864], [0.965, 5.648, 18.7], [3.722, 8.983, 15.83], [2.387, 8.541, 17.324], [6.086, 6.749, 17.336], [3.879, 1.251, 15.936], [1.449, 0.677, 11.426], [8.205, 8.354, 15.569], [10.274, 4.003, 14.837], [9.16, 4.025, 19.12], [1.568, 0.497, 18.174], [8.3, 5.346, 12.065], [0.514, 6.858, 13.816], [6.698, 8.495, 13.535], [2.353, 8.134, 21.23], [0.009, 0.304, 16.923], [2.253, 0.35, 20.756], [6.542, 4.952, 12.892], [1.403, 6.458, 15.55]]}, "structure_after_r2SCAN": {"cell_angstrom": [10.5, 10.5, 30.0], "elements": "O O O Si O Si O Si O O O Si Si O Si O Si O O Si O O O Si Si O O O Si Si O Si O Si O Si O Si O Si O O Si O Si O O O O Si O O O O O O O O O O Si O Si O Si O O O O O Si O O O O O Hf O Hf Hf Hf Hf O O O O Hf O O Hf O O Hf O O Hf O O Hf O O O Hf O O O O Hf O Hf Hf O O O Hf O Hf O Hf O Hf O O Hf O O O O O O O O O O Hf Hf O Hf O Hf O O Hf O O Hg O O Hg Hg O Hg O Hg O Hg Hg O Hg O O Hg Hg O Hg O Hg O", "tags": "000101100101110000010110110111000110101010011011010010101100001101010001111121112211212122222212221121112121221222111212111222212112112122122112111111111111111111111111", "positions_angstrom": [[5.747, 2.725, 7.432], [1.735, 3.892, 5.463], [0.318, 4.396, 7.61], [6.277, 3.013, 8.919], [6.294, 5.914, 7.292], [3.845, 4.107, 13.145], [10.179, 4.975, 10.024], [0.259, 4.372, 5.982], [9.318, 0.576, 5.202], [5.484, 10.818, 14.23], [5.131, 6.697, 5.196], [9.934, 8.761, 11.136], [0.948, 4.892, 9.013], [10.523, 10.071, 11.94], [8.843, 1.992, 5.862], [10.344, 5.91, 5.579], [7.461, 5.685, 8.394], [9.013, 8.357, 5.842], [1.593, 8.544, 7.566], [6.998, 8.103, 10.337], [6.5, 4.325, 5.241], [5.843, 8.917, 9.464], [8.453, 8.842, 10.396], [5.953, 2.95, 5.843], [1.712, 7.937, 9.055], [6.447, 7.998, 11.867], [3.918, 0.04, 8.428], [0.363, 4.371, 12.393], [9.553, 4.428, 11.417], [4.362, 8.971, 8.773], [9.634, 3.344, 5.372], [9.035, 6.769, 6.044], [1.346, 0.962, 8.234], [0.861, 3.511, 13.673], [3.47, 4.354, 11.601], [6.416, 5.857, 5.663], [0.514, 8.473, 9.962], [2.049, 9.017, 6.083], [7.045, 1.8, 9.674], [10.226, 0.905, 8.265], [7.13, 6.602, 9.694], [4.352, 7.884, 7.535], [3.193, 3.701, 6.191], [1.636, 6.346, 8.92], [5.43, 1.983, 14.47], [0.735, 9.336, 5.226], [3.131, 8.422, 9.716], [4.691, 2.693, 13.223], [9.304, 1.963, 7.431], [3.406, 3.344, 10.328], [8.743, 6.346, 7.616], [9.842, 10.011, 7.538], [4.771, 5.278, 13.752], [4.4, 3.028, 5.278], [9.78, 7.59, 12.272], [3.531, 5.275, 6.672], [4.933, 3.474, 9.706], [2.441, 3.926, 13.97], [7.236, 1.981, 5.527], [2.794, 10.474, 6.19], [9.833, 9.723, 5.938], [7.792, 6.409, 5.088], [8.354, 1.581, 10.608], [8.981, 2.929, 11.222], [3.943, 6.858, 6.299], [9.625, 0.96, 9.761], [7.516, 4.09, 8.711], [2.136, 3.893, 9.465], [2.828, 7.73, 5.485], [3.059, 2.506, 7.314], [2.815, 0.906, 7.543], [3.146, 1.803, 10.711], [3.107, 4.491, 17.33], [1.245, 3.715, 19.057], [1.255, 9.124, 18.923], [9.275, 1.056, 15.661], [1.101, 6.697, 24.267], [4.62, 3.609, 19.033], [6.24, 5.026, 19.283], [0.95, 2.508, 20.616], [2.852, 9.362, 23.162], [8.1, 6.698, 24.267], [6.627, 6.638, 20.403], [2.948, 3.887, 21.043], [8.101, 7.95, 22.683], [10.165, 8.906, 16.404], [9.85, 9.361, 23.165], [6.251, 3.81, 21.018], [8.098, 5.226, 22.879], [6.347, 4.11, 23.169], [1.099, 10.476, 22.879], [9.849, 5.55, 24.694], [8.102, 1.445, 24.273], [8.098, 2.699, 22.691], [9.886, 9.108, 21.109], [1.1, 1.444, 24.273], [6.355, 10.798, 24.694], [2.85, 5.548, 24.696], [3.708, 2.55, 17.504], [7.582, 1.359, 18.55], [8.103, 10.479, 22.876], [4.661, 9.034, 19.059], [8.211, 8.003, 20.58], [4.501, 6.203, 19.171], [6.345, 2.742, 24.645], [6.367, 1.252, 20.719], [2.848, 7.99, 24.634], [0.962, 7.885, 20.513], [6.35, 7.993, 24.636], [4.599, 6.698, 24.265], [2.779, 5.148, 19.403], [4.597, 5.224, 22.876], [9.848, 10.796, 24.697], [9.852, 2.74, 24.645], [2.966, 10.208, 19.13], [9.784, 6.789, 20.176], [4.599, 7.7, 20.58], [2.847, 2.738, 24.647], [1.241, 8.006, 17.075], [6.347, 5.552, 24.691], [4.648, 2.356, 20.667], [7.833, 8.974, 18.896], [6.322, 9.128, 21.024], [2.848, 4.107, 23.172], [1.1, 7.949, 22.681], [4.6, 7.95, 22.681], [2.852, 10.796, 24.692], [4.642, 1.059, 18.635], [9.852, 7.991, 24.639], [9.89, 1.44, 20.12], [2.649, 6.67, 20.749], [1.1, 2.698, 22.69], [6.275, 9.428, 16.708], [0.732, 1.928, 13.487], [9.848, 4.11, 23.17], [6.364, 10.3, 19.237], [4.597, 2.699, 22.689], [6.353, 9.362, 23.162], [9.826, 3.766, 21.103], [4.602, 1.445, 24.272], [4.605, 10.478, 22.878], [8.019, 3.942, 19.048], [8.204, 2.468, 20.442], [1.1, 5.224, 22.879], [6.892, 2.61, 14.794], [1.368, 4.525, 16.309], [6.632, 5.501, 17.372], [7.866, 0.723, 11.895], [9.163, 0.92, 13.567], [7.41, 2.102, 16.71], [1.316, 6.491, 18.47], [4.108, 9.918, 15.549], [2.872, 9.186, 16.933], [6.217, 7.378, 16.997], [4.438, 2.141, 15.765], [1.545, 0.793, 11.339], [8.291, 9.292, 16.238], [10.477, 4.064, 14.936], [9.848, 5.029, 18.851], [2.189, 1.278, 17.673], [8.364, 5.31, 11.996], [0.414, 7.208, 13.831], [6.944, 9.43, 13.182], [2.925, 9.176, 20.959], [0.513, 1.049, 16.594], [2.755, 1.349, 20.387], [6.554, 5.364, 12.842], [1.501, 6.845, 15.459]]}, "run_times": ["melt and quench of 2 cells with the learned potential PET-MAD, 64 runs (168 atoms): 2,185 to 7,542 s each on 4 vCPUs (AMD EPYC, Intel Xeon).", "r²SCAN relaxation, 117 runs (168 atoms): 182 to 1,627 s each on 16 vCPUs (AMD EPYC, Intel Xeon).", "HSE06 single point, 3 runs (168 atoms): 560 to 1,955 s each on 16 vCPUs (AMD EPYC, Intel Xeon)."]}